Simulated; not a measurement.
{"formula": "Tb3CuSiSe7", "space_group": "P6_3", "property": "point defect", "of": {"defect": "Mg on Cu's site"}, "method": {"name": "HSE06 supercell at one k-point, with the atoms held where r²SCAN left them after a search in PBEsol, and corrected for its size", "program": "VASP 6.6.1, with our DFT code for the band gap and the permittivities, and pydefect 0.10.1 for the correction"}, "notes": ["Charges from +1 to −1 were calculated, in a supercell of 48 atoms whose images lie 10.3 Å apart. There, at one mean-value k-point, away from Γ, VASP relaxed nine defect structures with PBEsol, and then, with r²SCAN, the best at each charge that the defect held. A relaxation stops, often at its first step in the second functional, once it is predicted to gain under 4 meV more in the first or 8 meV in the second, and that gain is counted. One that runs out of steps may have up to 50 meV left. The size correction (after Kumagai and Oba) uses a static permittivity of 15.8 to 17.4 by axis.", "Only the nearest neighbours are listed, so longer bonds may be left out.", "A shallow level's depth isn't the hybrid's own, since the model takes its mass and permittivity from the study in r²SCAN.", "The remaining notes are on the crystal's structure and ground state.", "Tb is calculated as trivalent, with its 4f electrons held in the core, so their moment and levels are left out. Its PAW file is pslibrary's, regenerated with an added f projector that was set by agreement with VASP.", "r²SCAN puts Cu's and Ag's filled d levels too high, so such a compound's gap is typically 0.6 to 1.1 eV too narrow, and can close."], "caution": "Some of these results are doubtful; see the notes after them.", "values": {"host_band_gap_eV": 2.35, "stable_charges": [1, 0], "transition_levels": [{"charges": "+1/0", "above_valence_band_eV": 2.32, "below_conduction_band_eV": 0.03, "kind": "shallow donor"}]}, "structure": {"cell": {"a": 10.329, "c": 6.017}, "sites": [["Tb", "6c", 0.1328, 0.3562, 0], ["Cu", "2a", 0, 0, 0.452], ["Si", "2b", "1/3", "2/3", 0.5903], ["Se", "2b", "1/3", "2/3", 0.2162], ["Se", "6c", 0.0985, 0.2595, 0.468], ["Se", "6c", 0.1017, 0.5794, 0.7425]], "relaxed_in": "r²SCAN", "starting_structure": "a calculated one from the Materials Project"}, "ground_state": {"method": "r²SCAN", "program": "our DFT code", "energy_above_hull_meV_per_atom": 0, "magnetic_order_without_4f_moments": "none"}, "notes_on_the_results": {"notes": ["VASP then ran HSE06 on two of the defect's structures and on the perfect cell, with the atoms held. Those are the states that were stable in r²SCAN or might become so, and the hybrid hasn't tested any other charge. The valence-band top is the perfect cell's highest level, moved by r²SCAN's step from its k-point to the true top, and the gap of 2.4 eV is HSE06's by our DFT code. The 4f electrons of Tb are held in the core, so any band edge, level or trapping that they would bring is left out.", "As the Fermi level rises through the gap, the defect's charge goes from +1 to 0. (+1/0) is shallow: no deeper state of its electron was found, and a hydrogen-like model with a calculated band mass of 0.65 free-electron masses binds it by roughly 0.033 eV. No negative state was found to be stable in the gap.", "Counting from the valence-band top, the study from r²SCAN's energies, in the same gap, has (+1/0) shallow, about 0.033 eV from the conduction-band bottom by a hydrogen-like model.", "At a charge of +1, it has 6 Se at 2.54 to 3.03 Å and 1 Cu at 2.57 Å, where Cu had 3 Se at 2.35 Å, and lies 1.0 Å off the site.", "In HSE06 some of the charge is in a band at a charge of 0, so that state is left out.", "At a charge of −1 the extra electrons spread widely from each of the search's usual starting structures that settled in PBEsol, whose conduction band lies too low. So three distorted starting structures were relaxed again at a k-point where that band lies 0.19 eV higher. The lowest structure that kept those electrons localised gave no such state back at the usual k-point, with its atoms held. A DX centre isn't ruled out.", "These further numbers aren't settled. A state at a charge of 0 isn't counted, since some of the charge is in a band. If it is counted, then by HSE06's own states, at +1 and 0, (+1/0) lies 0.14 eV inside the conduction band. The energy of so spread an electron depends on the cell. At its one k-point, the perfect crystal's lowest empty level lies 0.36 eV above the conduction-band bottom, and the electron gains up to 0.12 eV by exchange with itself."], "on_the_method": {"known_error": "Twenty donors' levels were 0.13 eV from measured ones on average, but the eight deeper than 0.1 eV were 0.3 off and the worst 1.2."}}, "run_times": {"this_property": ["Our DFT code, r²SCAN single point (24 atoms, 36 k-points): 37 s on 4 vCPUs (Intel Xeon).", "Our DFT code, HSE06 single point with band energies (24 atoms, 36 k-points, bands at 2 k-points): 7.5 min on 32 vCPUs (Intel Xeon).", "Our DFT code, r²SCAN single point with band energies (24 atoms, 45 k-points, bands at 4 k-points): 41 s on 4 vCPUs (Intel Xeon).", "Our DFT code, r²SCAN DFPT Γ-point phonons, permittivity and Born charges with their ground state (24 atoms, 45 k-points, 288-point k-mesh for the field's response in a reduced basis): 69 min on 16 vCPUs (AMD EPYC).", "pydefect, finite-size charge corrections, 10 runs: 2 to 4 s each on 4 vCPUs (AMD EPYC), summing to 25 s.", "Its runs, timed or not, include those on the perfect crystal, and the semilocal search for the defect's structures."]}}